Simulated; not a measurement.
{"formula": "TlCr2V3S8", "space_group": "Cm", "property": "magnetic ordering temperature, exchange couplings and magnons", "method": {"name": "r²SCAN linear response, with a classical Monte Carlo", "program": "The DFT code and UppASD 6.0.2"}, "notes": ["The spins are turned slightly, with all the electrons free to relax, and the energy is mapped on E = −Σ J e·e over pairs of unit vectors, so a positive J favours parallel spins.", "The Curie–Weiss temperature is much rougher than an ordering temperature, and can have the wrong sign where couplings compete.", "A coupling's neighbours are the number of such pairs that an atom of its first site has, on average.", "An element's sites are numbered as they come in the structure.", "The values leave out spin–orbit coupling.", "The remaining notes are on the crystal's structure and ground state.", "r²SCAN can choose the wrong magnetic order, or give one to a crystal that really has none."], "caution": "Some of these results are doubtful; see the notes after them.", "structure": {"cell": {"a": 17.646, "b": 3.478, "c": 8.695, "beta": 104.15}, "sites": [["Tl", "2a", 0, 0, 0], ["Cr", "2a", 0.1981, 0, 0.828], ["Cr", "2a", 0.7883, 0, 0.1621], ["V", "2a", 0.1493, 0, 0.4705], ["V", "2a", 0.4874, 0, 0.5015], ["V", "2a", 0.844, 0, 0.5161], ["S", "2a", 0.0676, 0, 0.6539], ["S", "2a", 0.2575, 0, 0.3406], ["S", "2a", 0.3228, 0, 0.0074], ["S", "2a", 0.4081, 0, 0.682], ["S", "2a", 0.5775, 0, 0.3196], ["S", "2a", 0.664, 0, 0.9832], ["S", "2a", 0.7333, 0, 0.6514], ["S", "2a", 0.9203, 0, 0.3332]], "relaxed_in": "r²SCAN", "starting_structure": "a calculated one from the Materials Project"}, "values": {"curie_temperature_K": 148, "mean_field_temperature_K": 365, "curie_weiss_temperature_K": 142, "model_keeps_the_order": true, "magnon_bandwidth_meV": 224, "mean_spins_with_what_they_induce_μB": {"Cr1": 2.98, "Cr2": 2.9, "V2": 1.82, "V1": 1.8, "V3": 1.87}, "chief_couplings": [{"pair": "Cr2–V3", "distance_Å": 2.99, "neighbours": 1, "spins": "opposed", "J_meV": -31.4}, {"pair": "Cr1–V1", "distance_Å": 3.02, "neighbours": 1, "spins": "parallel", "J_meV": 10.9}, {"pair": "V2–V3", "distance_Å": 3.1, "neighbours": 2, "spins": "parallel", "J_meV": 43.7}, {"pair": "V2–V1", "distance_Å": 3.41, "neighbours": 2, "spins": "opposed", "J_meV": -10.3}, {"pair": "Cr1–Cr2", "distance_Å": 3.43, "neighbours": 2, "spins": "parallel", "J_meV": 9.6}, {"pair": "Cr1–Cr1", "distance_Å": 3.48, "neighbours": 2, "spins": "parallel", "J_meV": 6.2}, {"pair": "V2–V2", "distance_Å": 3.48, "neighbours": 2, "spins": "parallel", "J_meV": -15.4}, {"pair": "V1–V1", "distance_Å": 3.48, "neighbours": 2, "spins": "parallel", "J_meV": 20.9}, {"pair": "Cr2–V1", "distance_Å": 4.41, "neighbours": 2, "spins": "parallel", "J_meV": 3.9}, {"pair": "Cr2–Cr2", "distance_Å": 3.48, "neighbours": 2, "spins": "parallel", "J_meV": 10.2}]}, "ground_state": {"method": "r²SCAN", "program": "dft", "energy_above_hull_meV_per_atom": 5, "magnetic_order": "ferrimagnetic"}, "notes_on_the_results": {"notes": ["In this calculation it is an insulator, with a gap of 0.53 eV. That is judged on a k-mesh, between whose points so narrow a gap may close.", "All of one atom's couplings add up to: Cr1 +37.7, Cr2 +73.0, V2 +72.8, V1 +86.6, V3 +133 meV. In such a sum each counts as positive where it favours this order. The model fades them out between 7 and 14 Å, and each sum is of the faded ones, though the chief couplings are given whole. In the model, parallel spins lie 21 meV per spin above this order, with the structure held.", "In the model this order is stable against every small turn, so no spiral, canting or other order lies lower.", "In one direction its order has next to no stiffness, since its layers or chains are hardly coupled or since couplings cancel, and a lone layer or chain of such spins never quite orders. So the Monte Carlo's figure is only an estimate: the temperature at which the order spreads across the finite sample that was simulated, or across one of its layers. Whether and where the real crystal orders would depend on its anisotropy and on quantum fluctuations, which are left out. In a ferrimagnet the Curie–Weiss temperature describes only the susceptibility far above the transition, and says little about the transition itself.", "The magnons are from linear spin-wave theory without anisotropy, and the long waves' energy doesn't go as the square of their wavevector, so no stiffness is given for them.", "The response is on a k-mesh of 120 points, with a smearing of 0.05 eV.", "With the same couplings, quantum spins that all had one S would have mean-field and Curie–Weiss temperatures (S + 1)/S times as large as these classical ones. But the model's moments differ in size, and if the real spins do too, no such factor holds.", "For Cr, Mn, Fe and Ni, r²SCAN's couplings are usually too strong (judging by Alaei et al., arXiv:2504.15764). Classical spins order too low, which partly hides that in the temperature.", "The remaining notes are on the crystal's structure and ground state.", "The crystal's relaxation began in space group C2/m with 14 atoms in the primitive cell, and didn't keep that symmetry.", "Against the structure on which the magnetic orders were first compared, the lowest one's relaxation shifts atoms by up to 0.14 Å.", "Without a U, the gap in r²SCAN of a compound with moments on an open d shell can be several times too narrow."]}, "run_times": {"this_property": ["r²SCAN single point (14 atoms, 60 k-points, spin-polarised, light settings): 30 s on 4 vCPUs (AMD EPYC).", "r²SCAN single point with exchange couplings (14 atoms, 120 k-points, spin-polarised): 7.2 min on 16 vCPUs (Intel Xeon).", "UppASD, classical Heisenberg Monte Carlo temperature scan with the model's ground state and spin waves (5 spins and 555 couplings per cell, supercells of some thousands of spins): 3.1 min on 2 vCPUs (AMD EPYC).", "Together these used 2.0 vCPU-hours."]}}